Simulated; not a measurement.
{"fragment": "Rh(CO)2", "formula": "RhC2O2", "face": "Rh(211)", "about": "Part of a network of reactions for the thermal atomic layer deposition of Rh on itself. The slab was cut from the crystal at rev-vdW-DF2's lattice (a = 3.811 Å), and is 8.4 Å thick, with its lowest 50% of atoms held. It has (111) terraces three atoms wide, between (100) steps. In rev-vdW-DF2's tests of this slab with Cl, CO and an adatom, a finer k-mesh than the energies' moved an energy of adsorption by up to 0.02 eV (1.3%), a wider cell (where the site was the same) by 0.006 eV (0.4%), and more held layers by 0.03 eV (1.7%), where the percentages are of those energies' mean size. The clean slab has no moment in rev-vdW-DF2, but r²SCAN+rVV10 has a magnetic state that is 2 meV an atom lower, which isn't used.", "method": "Plane-wave PAW DFT. rev-vdW-DF2 made the structures and vibrations, from starts that learned potentials proposed, and r²SCAN+rVV10, optB88-vdW and RPBE are single points on those structures. optB88-vdW is close kin to rev-vdW-DF2, so their agreement shows little, and RPBE has no dispersion, so it binds large fragments too weakly. A star marks what is adsorbed. Each fragment is alone in its cell on a clean face, where a film that grows is crowded and rough. Energies are electronic, with no zero-point energy unless they say so. The slab is Rh72, with its lowest 36 atoms held, in a cell of 1.07 nm² by 25 Å, with a dipole correction. Its k-mesh is 2×2 shifted for structures and 3×3 for energies, which are extrapolated from a Gaussian smearing of 0.2 eV. Each energy had a search for lower electronic states. rev-vdW-DF2's also tested for a magnet, and the other methods have spin only where it found one. Free molecules and solids were relaxed in rev-vdW-DF2 too, in cells and meshes of their own, and each method has one cutoff for them and the slab. Atoms count as bonded within 1.22 times the sum of their covalent radii plus 0.1 Å, and hollows of different stacking aren't told apart. Wavenumbers are with the slab held still, so by the reduced mass the stretch of a bond to one of its atoms is too low, by up to about half where that atom is much the lighter.", "search": "The learned potential PET-MAD relaxed 112 starts, which were made by docking it at random sites. It then tried 96 changes to the lowest. Another learned potential relaxed 144 more starts. DFT relaxed 5 of the proposed structures.", "known_errors": ["Against 9 binding energies of H, O and small molecules on Ru, Rh and Ir, derived from measurements, the mean absolute error was 0.33 eV (29% of the mean size) in rev-vdW-DF2, 0.49 (43%) in r²SCAN+rVV10, 0.33 (29%) in optB88-vdW and 0.29 (25%) in RPBE. In rev-vdW-DF2, all of them were too strong. RPBE's error is mostly that of NH₃ and two alkanes, which it binds too weakly or not at all. In rev-vdW-DF2, 7 differences between them of over 0.2 eV (0.61 on average) were 25% off, and 100% had the right sign. So rev-vdW-DF2 missed our pass mark (0.2 eV and 25%, with differences under 50% off and 85% right in sign). Trends between faces are barely tested. No measured case had a halogen, a precursor or a large ligand, or was on Mo or a compound.", "In all 26 whole reactions that were checked against tabulated enthalpies (of metal halides, carbonyls and RuO₄), all four methods put the way from the gaseous precursor to the film too far uphill, by a mean 1.6 to 1.9 eV a molecule (47% to 57% of the mean size). Their spread doesn't show this error, and how it's shared among the steps is unknown.", "A random 75 early fragments were searched again, about three times as hard and from another seed. In rev-vdW-DF2 that found a state over 0.1 eV lower (3% of a mean formation energy) in 6 of them, by at most 0.8 eV. The larger ones among them had had about 50 to 65 starts on PET-MAD, where later ones have 112."], "first_starts_that_became_something_else_on_PET-MAD": {"Rh(CO)* + CO*": 3}, "formation_energy_eV": {"reaction": "Rh(solid) + 2 CH4(g) + 2 H2O(g) → Rh(CO)2* + 6 H2(g)", "rev-vdW-DF2": 1.72, "r²SCAN+rVV10": 1.94, "optB88-vdW": 1.61, "RPBE": 2.5, "range": "0.89 eV, 46% of their mean size (0.33 eV without RPBE)", "signs": "agree"}, "in_rev-vdW-DF2": {"bonded": "Rh to 5 Rh; C to 2 Rh; C to 1 Rh", "bonds_to_the_slab_Å": {"Rh1–Rh(s)": [2.61, 2.61, 2.67, 2.71, 2.71], "C2–Rh(s)": [2.07, 2.07], "C4–Rh(s)": [1.97]}, "own_bonds_Å": {"Rh1–C2": 2.09, "C2–O3": 1.19, "Rh1–C4": 2.01, "C4–O5": 1.18}, "bader_charge_e": -0.43, "bader_charges_e": {"Rh1": 0.2, "C2": 0.68, "O3": -1.04, "C4": 0.8, "O5": -1.07}, "work_function_eV": {"clean": 5.15, "with_it": 5.74}, "d_band_centre_of_the_bonded_atoms_when_clean_eV": -1.76, "largest_move_of_a_slab_atom_Å": 0.19, "wavenumbers_cm-1": "37 103 113 128 147 175 206 260 312 350 379 388 413 1727 1800", "poses_and_their_eV_above_it_on_the_structures_mesh": [["Rh to 5 Rh; C to 2 Rh; C to 1 Rh", 0.0], ["Rh to 5 Rh; C to 1 Rh; C to 2 Rh", 0.0], ["Rh to 5 Rh; C to 1 Rh", 0.12]], "structure_Å": "Rh1 0.00 0.00 0.83; C2 -1.23 -1.50 1.62; O3 -1.42 -1.73 2.77; C4 1.23 1.49 1.39; O5 1.55 1.86 2.47; Rh(s) -1.03 0.93 -1.39; Rh(s) 1.11 -0.82 -1.39; Rh(s) 1.45 1.78 -0.54; Rh(s) -0.35 -2.58 0.09; Rh(s) -2.46 -0.86 0.09"}, "run_times": ["a search for a fragment's poses with the learned potential PET-MAD (77 atoms): 706 s on 16 vCPUs (AMD EPYC).", "relaxations with a learned potential, and not DFT (77 atoms): 46 s on one shared H100.", "rev-vdW-DF2 relaxation of a slab, 6 runs (72 to 77 atoms): 34 to 1,283 s each on 16 vCPUs (AMD EPYC, Intel Xeon).", "rev-vdW-DF2 single point on a slab, with a search for lower electronic states, 3 runs (72 to 77 atoms): 25 to 363 s each on 16 vCPUs (AMD EPYC).", "r²SCAN+rVV10 single point on a slab, with a search for lower electronic states, 2 runs (72 to 77 atoms): 122 to 450 s each on 16 vCPUs (AMD EPYC, Intel Xeon).", "optB88-vdW single point on a slab, with a search for lower electronic states, 2 runs (72 to 77 atoms): 38 to 69 s each on 16 vCPUs (AMD EPYC).", "RPBE single point on a slab, with a search for lower electronic states, 2 runs (72 to 77 atoms): 29 to 50 s each on 16 vCPUs (AMD EPYC).", "rev-vdW-DF2 force constants of an adsorbate by finite differences in the DFT code (77 atoms): 1,170 s on 16 vCPUs (Intel Xeon)."]}